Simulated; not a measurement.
{"formula": "Cs2PdI2Br4", "space_group": "I4/mmm", "property": "orbital make-up of the electronic states", "method": {"name": "r²SCAN+rVV10, with Löwdin's projections of the states", "program": "our DFT code", "known_error": "In our tests on 61 crystals, our DFT code and VASP agreed within 0.05 eV on a centre and 1 point on a share nine times in ten, but another choice of orbitals often changes a share by 10 to 60% of itself, and typically moves a centre by 0.1 eV, or by 0.3 for an early metal's d and 0.7 for a metal's p."}, "notes": ["Our DFT code projects the states on free atoms' orbitals, made orthogonal by Löwdin's method, and our own script averages over energy, so counts and shares are approximate.", "A shell's centre is the mean energy of the middle 80% of its filled states, over all its element's atoms, and its marks are the means around their 10% and 90% points. Its count includes its share of the bonds, so a formally empty shell has one too.", "Energies are from the valence-band top, and states are counted down to −12 eV, or −17 for Cs 5p, I 5p and Br 4p. A shell may have gaps between its marks, so its centre is a mean and needn't be a level. Weight in a distant band can pull a mark far out, and the centre too.", "The shares of the highest filled and the lowest empty state are means over any states that are degenerate with them. Those within 0.3 eV can differ, since a flatter band nearby can outweigh that state.", "The rest of the states lies in shells that aren't named, such as most elements' outer s, or in no orbital, as between the atoms. Most metals' empty p shells aren't projected on, so their neighbours' counts and shares take in part of that weight.", "The empty d shell of Cs isn't projected on, so the other atoms' shares take in part of that weight.", "These states are calculated without spin–orbit coupling, which would split Br 4p, Cs 5p and I 5p.", "The remaining notes are on the crystal's structure and ground state.", "With spin–orbit coupling a gap in r²SCAN+rVV10 is usually too narrow, so it needn't be nearer the real one than the gap without."], "caution": "The crystal's structure or ground state is in some doubt; see the notes after the results.", "structure": {"cell": {"a": 8.414, "c": 8.889}, "sites": [["Cs", "4d", 0, 0.5, 0.25], ["Pd", "2a", 0, 0, 0], ["I", "4e", 0, 0, 0.3382], ["Br", "8h", 0.2066, 0.2066, 0]], "relaxed_in": "r²SCAN+rVV10", "starting_structure": "a measured one from the Crystallography Open Database"}, "values": {"filled_shells": {"Cs 5p": {"electrons_per_atom": 6.0, "centre_eV": -7.28, "lower_mark_eV": -7.5, "upper_mark_eV": -7.2}, "Pd 4d": {"electrons_per_atom": 8.8, "centre_eV": -2.58, "lower_mark_eV": -4.3, "upper_mark_eV": -0.7}, "I 5p": {"electrons_per_atom": 5.1, "centre_eV": -1.69, "lower_mark_eV": -4.2, "upper_mark_eV": -0.3}, "Br 4p": {"electrons_per_atom": 5.5, "centre_eV": -1.96, "lower_mark_eV": -4.0, "upper_mark_eV": -0.7}}, "shares_within_0.3_eV_of_the_valence_band_top_percent": {"I 5p": 63, "Br 4p": 30, "Pd 4d": 6, "the rest": 1}, "shares_within_0.3_eV_of_the_conduction_band_bottom_percent": {"I 5p": 80, "Br 4p": 11, "Pd 4d": 3, "the rest": 6}, "shares_of_the_highest_filled_state_percent": {"I 5p": 66, "Br 4p": 33, "Pd 4d": 1}, "shares_of_the_lowest_empty_state_percent": {"I 5p": 86, "Br 4p": 7, "the rest": 7}}, "ground_state": {"method": "r²SCAN+rVV10", "program": "our DFT code", "energy_above_hull_meV_per_atom": 0, "magnetic_order": "none"}, "notes_on_the_results": {"notes": ["The highest energy at which Cs 5p holds most of the states is −7.10 eV, and the next band begins 2.30 eV above that.", "The remaining notes are on the crystal's structure and ground state.", "In our tests on compounds of Rh, Ir, Pd, Pt or Au with oxygen or a halogen, so narrow a gap in r²SCAN+rVV10 was typically 45 to 65% narrower than HSE06's, which may itself be too wide."]}, "run_times": {"this_property": ["Our DFT code, r²SCAN+rVV10 single point with density of states (9 atoms, 5×5×5 k-mesh, 10×10×10 k-mesh for the density of states): 19 s on 16 vCPUs (AMD EPYC)."]}}